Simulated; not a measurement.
{"formula": "ScMg3Pt4", "space_group": "Pmma", "property": "relaxed structure and formation energy", "method": {"name": "r²SCAN", "program": "our DFT code", "known_error": "On alloys and other crystals with few anions or none in our tests, it missed measured formation enthalpies by 0.05 eV per atom and volumes by 1.5% on average. Its competing phases and elements may have used any of our builds. Put on one zero, their energies agreed within 0.13 meV per atom in nine of ten, but about one magnetic run in fifty ended in another state."}, "notes": ["A learned potential took the relaxation's first steps, and DFT finished it. No distortion of lower symmetry was looked for, except any that an order of spins or orbitals brings, so the crystal may be unstable against one.", "The values with spin–orbit coupling rest on a further run, with no atom moved. All the others leave it out. In our tests on six compounds, our DFT code and VASP differed by 0.01 eV per atom on average in the coupling's effect on the formation energy.", "The hull is built from a list of measured and predicted phases of these elements, in the same method. Most of those were relaxed by a learned potential and then loosely by DFT, which in a few left the potential's cell as it was.", "In our tests the cohesive energies of 22 transition metals missed by 0.4 eV per atom on average, and a compound carries its elements' errors in proportion.", "The states at the Fermi level are averaged over about 0.1 eV.", "A label such as Mg1 counts that element's sites, in the structure's order.", "The formation energy is relative to hcp Sc (ferromagnetic in r²SCAN, unlike the real metal; the moments lower that metal by about 40 meV per Sc atom), hcp Mg and fcc Pt.", "Our list of phases has no other structure of this formula, so none was compared."], "structure": {"cell": {"a": 9.257, "b": 5.979, "c": 4.647}, "sites": [["Sc", "2a", 0, 0, 0], ["Mg", "2b", 0, 0.5, 0], ["Mg", "2e", 0.25, 0, 0.4681], ["Mg", "2f", 0.25, 0.5, 0.4617], ["Pt", "4h", 0, 0.2535, 0.5], ["Pt", "4k", 0.25, 0.2541, 0.9592]], "relaxed_in": "r²SCAN", "before_relaxation": {"source": "a calculated one from the Alexandria database", "space_group": "Pmma", "cell": {"a": 9.374, "b": 5.92, "c": 4.743}, "sites": [["Sc", "2a", 0, 0, 0], ["Mg", "2b", 0, 0.5, 0], ["Mg", "2e", 0.25, 0, 0.4445], ["Mg", "2f", 0.25, 0.5, 0.4347], ["Pt", "4h", 0, 0.2529, 0.5], ["Pt", "4k", 0.25, 0.254, 0.9316]]}}, "values": {"formation_energy_eV_per_atom": -1.019, "energy_above_hull_meV_per_atom": 7, "cohesive_energy_eV_per_atom": 5.0, "band_gap_eV": 0.0, "states_at_fermi_level_per_eV_per_atom": 0.31, "unenhanced_sommerfeld_coefficient_mJ_per_K2_per_mol_of_atoms": 0.73, "density_g_per_cm3": 11.6, "volume_Å3_per_atom": 16.08, "magnetic_order": "none", "formation_energy_with_spin_orbit_eV_per_atom": -0.98, "band_gap_with_spin_orbit_eV": 0.0, "states_at_fermi_level_with_spin_orbit_per_eV_per_atom": 0.33, "dimensions_of_bonding": 3, "is_polar": false, "nearest_neighbours_Å": {"Mg–Pt": 2.74, "Sc–Pt": 2.77}, "neighbours": {"Sc": "8 Pt at 2.77 Å and 4 Mg (2 at 2.99 and 2 at 3.18 Å)", "Mg1": "8 Pt at 2.75 Å, 2 Sc at 2.99 Å and 2 Mg at 3.16 Å", "Mg2": "8 Pt (2 at 2.74, 4 at 2.77 and 2 at 2.81 Å), 2 Mg at 2.99 Å and 2 Sc at 3.18 Å", "Mg3": "8 Pt (2 at 2.74, 4 at 2.75 and 2 at 2.76 Å) and 4 Mg (2 at 2.99 and 2 at 3.16 Å)", "Pt1": "6 Mg (4 at 2.75 and 2 at 2.77 Å), 2 Sc at 2.77 Å and 4 Pt (1 at 2.95, 1 at 3.03 and 2 at 3.15 Å)", "Pt2": "6 Mg at 2.74 to 2.81 Å, 2 Sc at 2.77 Å and 4 Pt (1 at 2.94, 1 at 3.04 and 2 at 3.15 Å)"}, "lowest_mixture_of_other_formulas": [{"formula": "ScMg5Pt6", "space_group": "Cmmm", "share_of_atoms": 0.75, "formation_energy_eV_per_atom": -0.988, "structure_is_from": "Alexandria"}, {"formula": "ScMgPt2", "space_group": "P4/mmm", "share_of_atoms": 0.25, "formation_energy_eV_per_atom": -1.14, "structure_is_from": "OQMD"}], "energy_above_that_mixture_meV_per_atom": 7}, "notes_on_the_results": {"notes": ["No lower state came from starting with parallel spins."]}, "run_times": {"relaxation_and_ground_state": ["The learned potential PET-MAD, first guess at the structure, which DFT may not use (16 atoms): 11 s on 4 vCPUs (Intel Xeon).", "Our DFT code, r²SCAN single point, 5 runs (16 atoms): from 10 s (120 k-points, light settings) to 38 s (336 k-points) on 4 vCPUs, summing to 2.2 min.", "Our DFT code, r²SCAN relaxation, 2 runs (16 atoms, 5 steps): 26 s (144 k-points) and 1.9 min (336 k-points) on 4 vCPUs.", "Our DFT code, r²SCAN single point with band energies (16 atoms, 180 k-points, bands at 170 k-points): 38 s on 4 vCPUs (AMD EPYC 9R45).", "Our DFT code, r²SCAN single point with density of states (16 atoms, 108 k-points, 864-point k-mesh for the density of states): 27 s on 4 vCPUs (AMD EPYC 9R45).", "Our DFT code, r²SCAN+SOC single point with density of states (16 atoms, 108 k-points, 864-point k-mesh for the density of states): 71 s on 16 vCPUs (Intel Xeon).", "Together these used 43 vCPU-minutes."]}}